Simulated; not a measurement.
{"subject": "a clean grain boundary", "material": "Al (fcc)", "boundary": "Σ11 (554)/(-1-18)[1-10] asymmetric tilt boundary", "method": "Plane-wave PAW DFT in our DFT code, at 0 K, without vibrations or spin–orbit coupling. The cell is a periodic bicrystal of 151 atoms, with two equivalent boundaries about 19 Å apart. r²SCAN relaxed its atoms (to 0.01 eV/Å, from a shaken start in place of the program's test for saddles) and its third vector, with the other two held at r²SCAN's bulk lattice. The boundary's energy is the bicrystal's excess over the perfect crystal, on the same k-points in the plane. The work of separation is the energy to part one boundary into two faces in the same repeat, so it has no plastic work and no larger reconstruction. The faces are as the cut leaves them, and may keep part of the boundary. r²SCAN relaxed the faces on a coarser mesh, and their energy is on the bicrystal's. The values in PBEsol and RPBE are single points on r²SCAN's structures, scaled evenly to each method's own bulk volume. The bicrystal's mesh has 72 k-points, a Gaussian smearing of 0.15 eV is extrapolated to none, and the smooth cutoff's middle is 450 eV in r²SCAN, 450 eV in PBEsol and 450 eV in RPBE. The search for lower electronic states was on for these energies.", "search": "Potentials only proposed the structures. 3,590 trials, many with annealing, varied the grains' slide and the boundary's number of atoms, in one coincidence cell alone. Most ran on the learned potential NEP89, and the learned potential PET-MAD ranked the best. The first two searches, which were independent, ended on the same energy. r²SCAN relaxed 3 candidates, and this is the lowest that ended soundly, or the simplest within 0.003 J/m² plus 0.7% of it. The cut is the weakest that the potential found among 78 flat and wavy ones, with the two weakest compared in r²SCAN.", "lab_check": "This sort missed its lab check, of clean boundaries in metals. The median of three of our higher-energy boundaries stood for a polycrystal. The energies were measured hot, and ours are at 0 K. Works of separation are unchecked.", "our_tests": "These are of samples from all our crystals. Of 62 boundaries searched again, about three times as long and from other seeds, 4 fell by 3 to 5% in energy and no other by over 1%. In 30, grains 1.7 times as thick changed the energy by 1.3% on average (at most 6.5%), and the excess volume by 0.03 Å (10% of its mean). Relaxing 13 again, with no symmetry and the program's own tolerances and test for saddles, left 12 within 0.5%, while one grain of the other transformed. On six, VASP's r²SCAN was within 3% of our DFT code's in the work of separation, and in the energy within 4%, or 0.003 J/m² for a twin of 0.02.", "geometry": {"disorientation_deg": 50.5, "lower_grain's_directions": {"x": "[1-10]", "y": "[22-5]"}, "r²SCAN_lattice_constants_A": [3.995, 3.995, 3.995], "in_series": ["the misorientation of the (113) twin, on other planes through [1-10], at 35.3° (the plane's inclination to (113))"]}, "boundary_energy_J_m2": {"r²SCAN": 0.478, "PBEsol": 0.397, "RPBE": 0.351}, "work_of_separation_J_m2": {"r²SCAN": 1.63, "PBEsol": 1.77, "RPBE": 1.34}, "agreement": "The methods agree on the sign of the boundary's energy, and span 27% of r²SCAN's value. The methods agree on the sign of the work of separation, and span 26% of r²SCAN's value.", "r²SCAN_plain_faces": {"about": "r²SCAN relaxed the perfect crystal's slab, 14 Å thick or more and in its smallest repeat, at the flat cut on this plane that the potential found weakest. Where the grains' planes differ, it's the mean of their two slabs. The work to those faces is the work of that cleaving less the boundary's energy.", "work_of_cleaving_the_perfect_crystal_J_m2": 2.09, "work_of_separation_to_those_faces_J_m2": 1.61}, "r²SCAN_form": {"about": "A bond joins atoms within 3.41 Å. An atom is disturbed if its nearest shells, of twelve or more atoms, lie, as a root mean square, over a tenth of the shortest bond from their places in either grain. A hole's radius is the distance from its middle to the nearest nucleus. Counts are for one boundary.", "excess_volume_A3_per_A2": 0.26, "repeat_in_coincidence_cells": 1, "repeat's_area_A2": 64.8, "the_boundary's_plane_is": "no mirror or glide plane", "disturbed_atoms_per_nm2": 30.9, "net_bonds_missing_per_nm2": 12.3, "bonds_cut_in_separation_per_nm2": 46.3, "shortest_distances_A": {"bicrystal": {"Al–Al": 2.59}, "bulk": {"Al–Al": 2.82}}, "roomiest_hole's_radius_A": {"bicrystal": 2.23, "bulk": 2.0}}, "r²SCAN_sites": {"about": "The 12 most disturbed of the boundary's unlike sites, and then the bulk's.", "columns": ["element", "height_over_the_boundary_A", "in_each_repeat", "bonds", "shortest_bond_A", "mean_bond_A", "voronoi_volume_A3"], "rows": [["Al", 0.94, 1, 11, 2.67, 2.8, 16.1], ["Al", 0.64, 1, 12, 2.81, 2.87, 17.0], ["Al", -1.14, 1, 11, 2.78, 2.86, 17.6], ["Al", 3.29, 1, 11, 2.82, 2.87, 17.7], ["Al", -3.35, 1, 10, 2.59, 2.76, 16.2], ["Al", -0.79, 1, 10, 2.59, 2.84, 17.7], ["Al", -2.57, 1, 11, 2.71, 2.83, 16.6], ["Al", 0.35, 1, 11, 2.66, 2.83, 16.6], ["Al", 2.98, 1, 11, 2.67, 2.83, 16.6], ["Al", -2.76, 1, 13, 2.81, 2.9, 16.6], ["Al", -0.44, 1, 11, 2.76, 2.8, 16.3], ["Al", -0.05, 1, 11, 2.71, 2.81, 16.3], ["Al", "bulk", null, 12, 2.82, 2.82, 15.9]]}, "r²SCAN_other_forms": [{"repeat_in_coincidence_cells": 1, "boundary_energy_J_m2": 0.478, "excess_volume_A3_per_A2": 0.32}, {"repeat_in_coincidence_cells": 1, "boundary_energy_J_m2": 0.478, "excess_volume_A3_per_A2": 0.3}], "r²SCAN_structure": {"about": "The relaxed bicrystal, in Cartesian Å. One boundary lies at z = 18.82, and the other at about 0.", "cell": [[2.825, 0.0, 0.0], [0.0, 22.948, 0.0], [1.412, 4.532, 37.647]], "atoms": ["Al 2.82 2.47 0.37", "Al 2.82 5.23 0.72", "Al 2.82 8.72 1.07", "Al 1.41 11.33 1.30", "Al 2.82 13.75 1.44", "Al 1.41 16.22 1.60", "Al 2.82 18.63 1.87", "Al 1.41 21.16 1.95", "Al 2.82 0.72 2.50", "Al 1.41 3.22 2.69", "Al 2.82 5.58 3.28", "Al 1.41 7.94 3.33", "Al 2.82 10.35 3.50", "Al 1.41 12.80 3.70", "Al 2.82 15.25 3.86", "Al 1.41 17.69 4.09", "Al 2.82 20.17 4.26", "Al 1.41 22.57 4.62", "Al 2.82 2.09 4.95", "Al 1.41 4.47 5.35", "Al 2.82 6.94 5.63", "Al 1.41 9.36 5.75", "Al 2.82 11.79 5.93", "Al 1.41 14.24 6.11", "Al 2.82 16.68 6.31", "Al 1.41 19.13 6.52", "Al 2.82 21.55 6.83", "Al 1.41 1.02 7.15", "Al 2.82 3.43 7.52", "Al 1.41 5.88 7.80", "Al 2.82 8.34 8.01", "Al 1.41 10.77 8.17", "Al 2.82 13.21 8.33", "Al 1.41 15.66 8.53", "Al 2.82 18.11 8.75", "Al 1.41 20.54 9.04", "Al 2.82 22.95 9.38", "Al 1.41 2.41 9.71", "Al 2.82 4.84 10.00", "Al 1.41 7.29 10.22", "Al 2.82 9.74 10.42", "Al 1.41 12.18 10.58", "Al 2.82 14.61 10.74", "Al 1.41 17.07 10.95", "Al 2.82 19.51 11.23", "Al 1.41 21.93 11.60", "Al 2.82 24.35 11.92", "Al 1.41 3.82 12.23", "Al 2.82 6.27 12.44", "Al 1.41 8.71 12.64", "Al 2.82 11.16 12.82", "Al 1.41 13.59 13.00", "Al 2.82 16.00 13.12", "Al 1.41 18.48 13.40", "Al 2.82 20.86 13.80", "Al 1.41 23.32 14.13", "Al 2.82 2.78 14.49", "Al 1.41 5.26 14.66", "Al 2.82 7.70 14.89", "Al 1.41 10.15 15.05", "Al 2.82 12.60 15.25", "Al 1.41 15.01 15.42", "Al 2.82 17.37 15.47", "Al 1.41 19.73 16.06", "Al 2.82 22.23 16.25", "Al 1.41 24.73 16.80", "Al 2.82 4.32 16.88", "Al 1.41 6.73 17.15", "Al 2.82 9.20 17.31", "Al 1.41 11.62 17.45", "Al 2.82 14.23 17.68", "Al 2.82 17.72 18.03", "Al 2.82 20.48 18.38", "Al 2.82 23.21 18.78", "Al 2.82 2.96 19.18", "Al 2.82 5.76 19.46", "Al 1.41 8.23 19.53", "Al 1.41 15.89 19.57", "Al 1.41 12.96 19.77", "Al 2.82 10.61 19.84", "Al 1.41 18.78 20.14", "Al 1.41 21.53 20.56", "Al 1.41 24.28 20.97", "Al 1.41 4.11 21.33", "Al 2.82 14.42 21.50", "Al 1.41 6.84 21.81", "Al 2.82 17.09 21.82", "Al 1.41 9.68 22.11", "Al 2.82 19.84 22.33", "Al 2.82 22.60 22.75", "Al 1.41 12.45 22.79", "Al 2.82 25.37 23.14", "Al 2.82 5.18 23.56", "Al 1.41 15.39 23.61", "Al 2.82 7.99 23.96", "Al 1.41 18.12 24.04", "Al 2.82 10.74 24.46", "Al 1.41 20.89 24.51", "Al 1.41 23.65 24.93", "Al 2.82 13.53 25.10", "Al 1.41 3.47 25.34", "Al 1.41 6.26 25.74", "Al 2.82 16.38 25.77", "Al 1.41 9.03 26.20", "Al 2.82 19.15 26.25", "Al 2.82 21.92 26.70", "Al 1.41 11.80 26.76", "Al 2.82 24.69 27.11", "Al 1.41 14.61 27.37", "Al 2.82 4.52 27.51", "Al 2.82 7.29 27.95", "Al 1.41 17.42 27.98", "Al 2.82 10.06 28.42", "Al 1.41 20.19 28.45", "Al 1.41 22.96 28.88", "Al 2.82 12.87 29.03", "Al 1.41 25.74 29.29", "Al 2.82 15.68 29.64", "Al 1.41 5.56 29.70", "Al 1.41 8.33 30.15", "Al 2.82 18.45 30.20", "Al 1.41 11.10 30.62", "Al 2.82 21.22 30.66", "Al 2.82 24.01 31.06", "Al 1.41 13.95 31.30", "Al 2.82 3.83 31.47", "Al 2.82 6.59 31.89", "Al 1.41 16.74 31.93", "Al 2.82 9.36 32.36", "Al 1.41 19.49 32.44", "Al 2.82 12.09 32.79", "Al 1.41 22.30 32.83", "Al 1.41 25.06 33.25", "Al 2.82 15.03 33.61", "Al 1.41 4.88 33.65", "Al 1.41 7.64 34.07", "Al 2.82 17.80 34.28", "Al 1.41 10.39 34.58", "Al 2.82 20.64 34.59", "Al 1.41 13.06 34.90", "Al 2.82 23.37 35.07", "Al 2.82 26.15 35.42", "Al 2.82 5.95 35.84", "Al 2.82 8.70 36.26", "Al 1.41 16.87 36.56", "Al 2.82 14.52 36.63", "Al 2.82 11.59 36.82", "Al 2.82 19.25 36.87", "Al 1.41 21.72 36.94", "Al 1.41 24.52 37.22", "Al 1.41 27.22 37.62"]}, "run_times": ["search for the boundary's low forms, on the learned potential NEP89 (in LAMMPS) and the learned potential PET-MAD, 2 runs: 1,488 to 1,506 s each on 16 vCPUs (AMD EPYC).", "r²SCAN relaxation of the bulk, in our DFT code (1 atoms): 8 s on 16 vCPUs (AMD EPYC).", "r²SCAN relaxation of one form of the boundary, with single points of it and of the perfect crystal, in our DFT code, 3 runs (151 atoms): 367 to 476 s each on 32 vCPUs (AMD EPYC 9755).", "r²SCAN single points of the bicrystal and the perfect crystal, in our DFT code, 3 runs (151 atoms): 1,427 to 4,585 s each on 32 vCPUs (AMD EPYC, AMD EPYC 9755, Intel Xeon).", "search for the weakest cut, on the learned potential PET-MAD (151 atoms): 180 s on 16 vCPUs (AMD EPYC).", "r²SCAN relaxation and single point of the cleaved cell, in our DFT code, 2 runs (151 atoms): 283 to 573 s each on 32 vCPUs (AMD EPYC 9755, Intel Xeon).", "PBEsol relaxation of the bulk, in our DFT code (1 atoms): 8 s on 16 vCPUs (AMD EPYC).", "PBEsol single points of the bicrystal and the perfect crystal, in our DFT code (151 atoms): 1,179 s on 32 vCPUs (Intel Xeon).", "PBEsol single point of the cleaved cell, in our DFT code (151 atoms): 339 s on 32 vCPUs (AMD EPYC 9755).", "RPBE relaxation of the bulk, in our DFT code (1 atoms): 9 s on 16 vCPUs (AMD EPYC).", "RPBE single points of the bicrystal and the perfect crystal, in our DFT code (151 atoms): 780 s on 32 vCPUs (Intel Xeon).", "RPBE single point of the cleaved cell, in our DFT code (151 atoms): 420 s on 32 vCPUs (Intel Xeon).", "search for the perfect crystal's weakest flat cut, on the learned potential PET-MAD (57 atoms): 40 s on 8 vCPUs (AMD EPYC).", "r²SCAN relaxation and single point of the cleaved cell, in our DFT code, 2 runs (57 atoms): 80 to 133 s each on 16 vCPUs (AMD EPYC, Intel Xeon 6975P-C)."]}